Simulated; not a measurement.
{"formula": "Zn2TeSe", "space_group": "Cm", "property": "dielectric response", "method": {"name": "r²SCAN perturbation theory for the field, and r²SCAN+rVV10 finite displacements for the vibrations, at 0 K", "program": "dft", "known_error": "In our tests against measurements, in r²SCAN, electronic permittivities of main-group and closed-shell compounds were typically 4% too high (65 crystals), and static ones under 20 were 4% off (85, mostly measured at room temperature)."}, "notes": ["The indices and the reflectance, at normal incidence, hold well below the gap and above the vibrations, and the polarisability is by Clausius and Mossotti's relation. A single permittivity is a mean over directions, and the single index and the reflectance follow from the mean electronic permittivity. The principal indices are listed lowest first, and the birefringence is their spread.", "Tensors have x along a and y in the plane of a and b, and a Born tensor is that of the atom at its site's listed position, with a row for each direction of the field. An element's sites are numbered in the structure's order.", "The listed frequencies are harmonic, at Γ and transverse, with each degenerate set given once. Stability away from Γ wasn't calculated.", "The static permittivity is for a cell that keeps its shape, so it leaves out any part from a piezoelectric strain.", "The values leave out spin–orbit coupling.", "The remaining notes are on the crystal's structure and ground state.", "The gap in r²SCAN+rVV10 is typically 20 to 30% too narrow, by our tests.", "With spin–orbit coupling a gap in r²SCAN+rVV10 is usually too narrow, so it needn't be nearer the real one than the gap without."], "values": {"static_permittivity": 10.0, "electronic_permittivity": 7.19, "ionic_permittivity": 2.81, "refractive_index": 2.68, "principal_refractive_indices": [2.678, 2.684, 2.685], "birefringence": 0.007, "reflectance_below_the_gap": 0.209, "electronic_polarisability_Å3_per_formula_unit": 16.2, "static_permittivity_tensor": [[9.96, 0, -0.03], [0, 10.1, 0], [-0.03, 0, 9.97]], "electronic_permittivity_tensor": [[7.21, 0, 0], [0, 7.2, 0], [0, 0, 7.17]], "born_charges_e": [{"site": "Zn1", "mean": 2.03, "tensor": [[2.06, 0, 0.06], [0, 2.0, 0], [-0.05, 0, 2.05]]}, {"site": "Zn2", "mean": 1.95, "tensor": [[1.95, 0, 0.01], [0, 1.92, 0], [-0.01, 0, 1.98]]}, {"site": "Zn3", "mean": 2.04, "tensor": [[2.01, 0, -0.05], [0, 2.09, 0], [0.03, 0, 2.03]]}, {"site": "Zn4", "mean": 2.11, "tensor": [[2.12, 0, -0.05], [0, 2.14, 0], [0, 0, 2.08]]}, {"site": "Te1", "mean": -1.81, "tensor": [[-1.77, 0, -0.06], [0, -1.78, 0], [-0.09, 0, -1.89]]}, {"site": "Te2", "mean": -1.82, "tensor": [[-1.81, 0, -0.03], [0, -1.79, 0], [0.02, 0, -1.87]]}, {"site": "Se1", "mean": -2.25, "tensor": [[-2.26, 0, 0.06], [0, -2.29, 0], [-0.03, 0, -2.2]]}, {"site": "Se2", "mean": -2.26, "tensor": [[-2.3, 0, 0.06], [0, -2.29, 0], [0.13, 0, -2.18]]}], "infrared_active_frequencies_cm-1": [46, 48, 59, 61, 79, 80, 140, 143, 159, 178, 184, 187, 187, 188, 191, 195, 197, 198, 209, 212, 215], "permittivity_that_each_adds": [0.0, 0.0, 0.0, 0.0, 0.0, 0.0, 0.01, 0.01, 0.0, 0.16, 0.27, 0.36, 0.15, 0.19, 0.14, 0.62, 0.0, 0.36, 0.11, 0.3, 0.13], "other_optical_frequencies_cm-1": [], "highest_polar_longitudinal_frequency_cm-1": 236}, "structure": {"cell": {"a": 13.736, "b": 4.154, "c": 7.17, "beta": 100.22}, "sites": [["Zn", "2a", 0, 0, 0], ["Zn", "2a", 0.2363, 0, 0.7482], ["Zn", "2a", 0.4827, 0, 0.4668], ["Zn", "2a", 0.7463, 0, 0.2215], ["Te", "2a", 0.4301, 0, 0.8009], ["Te", "2a", 0.6761, 0, 0.54], ["Se", "2a", 0.1819, 0, 0.0543], ["Se", "2a", 0.9276, 0, 0.2906]], "relaxed_in": "r²SCAN+rVV10", "starting_structure": "a calculated one from the Alexandria database"}, "ground_state": {"method": "r²SCAN+rVV10", "program": "dft", "energy_above_hull_meV_per_atom": 18, "magnetic_order": "none"}, "notes_on_the_results": {"notes": ["Of the 2.81 that the ions add to the mean permittivity, 0.62 comes from the vibration at 195 cm⁻¹ (kinetic energy 51% Se and 48% Zn), 0.36 from that at 198 cm⁻¹ (50% Se and 48% Zn) and 0.36 from that at 187 cm⁻¹ (64% Zn and 34% Te). The lowest vibration that adds 0.1 or more is at 178 cm⁻¹ (65% Zn and 32% Te), and adds 0.16. The polar vibrations' mean frequency, weighted by what each adds and taken over inverse squares, is 194 cm⁻¹.", "The lowest optical vibration's kinetic energy is 49% Te and 41% Zn, and the highest one's 58% Se and 40% Zn."]}, "run_times": {"this_property": ["r²SCAN+rVV10 finite-difference Γ-point phonons with their ground state (8 atoms, 80 k-points): 89 s on 16 vCPUs (AMD EPYC).", "r²SCAN DFPT permittivity and Born charges with their ground state (8 atoms, 80 k-points, 480-point k-mesh for the density and further k-points of its own for the field's response): 91 s on 16 vCPUs (AMD EPYC).", "Together these used 48 vCPU-minutes."]}}